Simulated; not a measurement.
{"what": "The least recoil energy that knocks HfF off a surface, as in sputtering and in the ion step of plasma atomic layer etching", "surface": "a rearranged form of fluorinated monoclinic HfO₂(-111), with F, then modified (O replaced by 2 F: 2 in the cell, or 1.5 per nm²)", "kick": "It's given to the group HfF, led by its Hf, with ligands that it shared with its neighbours, along the outward normal. All its atoms get the same velocity, whereas a real collision usually hits one. Of a recoil of the Hf alone, only 90% would be the motion of the group as a whole, so its threshold could be quite different.", "series": "Other records change the material, its ending, the modifier, its coverage, the kicked atoms or the angle.", "method": "Born–Oppenheimer molecular dynamics in plane-wave PAW DFT, with r²SCAN in VASP, a cutoff of 400 eV and no dipole correction. It has Γ alone, Gaussian smearing of 0.08 eV, whose free energy it follows, and the PAW files F, Hf_pv and O.", "search": "The kicked atoms are given one common velocity, and the rest start still, at 0 K. Velocity Verlet moves them on VASP's forces, with no thermostat and a time step that keeps each move under about 0.1 Å. As bonds stretch, the electrons are solved again from spin-polarised starts, and a lower state is taken. A trial near the threshold then goes back to about where that state became the lower. The energy that it still gains is added to the outward motion of the kicked atoms and their ligands. A trial ends once the leading atom has turned back, or has come clear, with whatever it carries, by 2.5 Å more than the covalent radii's sum and at least 4 Å, or by 0.8 Å less once it's over the whole slab and pulled by under 0.2 eV/Å. One that does neither in 1.6 ps or 700 steps, or that nears the slab's next image, counts as not leaving. One that is clear counts as leaving if it has energy to spare. That is its kinetic energy along the normal, less the binding that remains and the numerical drift of the total energy, of which a hot molecule, or one with atoms that weren't kicked, is charged only its rise's share. The binding comes from the slab and the fragment calculated apart, each neutral and as it stands. Kicks are tried until one that takes it off and one that doesn't lie within 6%. That assumes that a stronger kick never does less, which can fail where the atom runs into others or can take them with it. Where that seemed likely, a weaker kick was tried too.", "limits": "This is one site and one direction, and counts only the first flight. What leaves is taken to be neutral, and the electrons stay in their lowest state that was found. Their total spin is free to change, which a real flight may be too quick for, and would then cost more. There are no vibrations, which would spread the threshold, and no spin–orbit coupling, which would lower it for a heavy open-shell atom. It isn't the ion energy at which sputtering begins, since an ion passes on only part of its energy, and that has to be turned outwards.", "check_against_measurements": "Three thresholds in r²SCAN were checked against electron-beam damage. A threshold's largest part is the energy to free an atom, which was checked by 24 elements' cohesive energies, without zero-point or spin–orbit terms. In r²SCAN those are a mean of 0.36 eV (6%) off, and the differences between elements 0.51 eV (25%), of which 94% have the right sign. The three thresholds meet the marks that were set beforehand, and those differences miss theirs, of 20%. Neither check has a surface of this sort, so it's unchecked.", "slab": "Hf₃₆F₅₂O₄₆, over 131 Å². The slab was cut from the bulk crystal, with 3 trilayers, of which the lowest is held. Some of the top layer's O were each exchanged for two F, at places that were sought with the learned potential PET-MAD and ranked in r²SCAN+rVV10. That layer is an oxyfluoride, with about a quarter of the F below the surface. Its back has the same ending, which is held too. All that, and any count in its name, describes the surface as it was first made. A further search with nothing added, on learned potentials and then in DFT, found a rearranged form, which is the start here. Its energy against the first, in eV a cell, is -1.99 in r²SCAN+rVV10, -4.45 in RPBE and -2.62 in rev-vdW-DF2. Back bonds broken: 9 Hf–O and 16 Hf–F. New ones: 8 Hf–F and 11 Hf–O. Some F has gone into the slab, down to 4.9 Å under its top cation. A real surface needn't have this form. The modified layer is the lowest, in r²SCAN+rVV10 in our DFT code, of those that learned potentials proposed after 4,362 trial structures. A plasma leaves a layer that is less ordered, and often thicker. Its lattice is r²SCAN+rVV10's, from our DFT code. Its free atoms were relaxed in r²SCAN in VASP, to a largest force of 0.03 eV/Å.", "threshold_in_r²SCAN": {"eV": 22.6, "between_eV": [22.35, 23.58], "found": "where the spare energy vanishes, by interpolation", "the_Hf_leaves_just_above_it_as": "HfF₂O"}, "the_kicked_atoms": {"about": "In r²SCAN, before the kick. Bonds are judged by distance, up to 1.25 times the covalent radii's sum, but none is counted between a compound's cations, and only one for an H on a non-metal. Bader's charges scatter by about 0.1 e between like atoms.", "kicked_mass_Da": 197.5, "depth_of_the_Hf_under_the_highest_atom_Å": 4.22, "bonds_to_the_rest_Å": {"Hf–O": [2.0, 2.06, 2.13, 2.15], "Hf–F": [2.17, 2.25], "F–Hf": [2.17]}, "bonds_within_the_group_Å": {"Hf–F": [2.04]}, "in_the_way": "Going straight, a kicked Hf would pass 2.50 Å from Hf 94. They're 4.01 Å apart at rest, and their covalent radii sum to 3.50. So it probably has to squeeze past, and the threshold may not be a measure of its bonds alone.", "Bader_charges_e": {"the_kicked_Hf": 2.72, "the_whole_group": 1.98, "mean_of_the_atoms_that_hold_it": {"F": -0.74, "Hf": 2.75, "O": -1.27}}, "the_slab's_gap_on_these_k_points_eV": 4.95}, "frozen_removal_energy": {"about": "The energy to take the kicked atoms far away with every atom frozen, theirs and the slab's, as single points on the r²SCAN structure. The slab and the free atoms are each neutral, and each the lowest that a few starting spins led to. The other methods start from r²SCAN's electronic states, and only rVV10 has long-range dispersion. Nothing relaxes, so it's more than a desorption energy.", "eV": {"r²SCAN": 21.71, "r²SCAN+rVV10": 22.15, "PBEsol": 21.51, "RPBE": 18.9, "HSE06": 21.38}, "the_methods": "agree that it costs energy", "spread_eV": 3.25, "spread_%_of_r²SCAN's": 15.0, "moments_in_r²SCAN_μB": {"free HfF": 1, "the slab that is left": 3.0}}, "trials_in_r²SCAN": [{"kick_eV": 22.35, "outcome": "HfF₂O comes clear, but would fall back", "after_fs": 506, "steps_calculated": 192, "highest_rise_of_the_group's_centre_Å": 6.89, "binding_that_remains_eV": 0.12, "spare_eV": -0.26, "drift_of_the_total_energy_%_of_the_kick": 3.8}, {"kick_eV": 23.58, "outcome": "HfF₂O leaves", "after_fs": 427, "steps_calculated": 164, "highest_rise_of_the_group's_centre_Å": 7.55, "binding_that_remains_eV": 0.12, "spare_eV": 1.22, "drift_of_the_total_energy_%_of_the_kick": 3.1}, {"kick_eV": 23.98, "outcome": "HfF₂O leaves", "after_fs": 418, "steps_calculated": 163, "highest_rise_of_the_group's_centre_Å": 7.63, "binding_that_remains_eV": 0.05, "spare_eV": 1.25, "drift_of_the_total_energy_%_of_the_kick": 3.4}, {"kick_eV": 28.55, "outcome": "HfF₂O leaves", "after_fs": 331, "steps_calculated": 148, "highest_rise_of_the_group's_centre_Å": 8.03, "binding_that_remains_eV": 0.06, "spare_eV": 3.0, "drift_of_the_total_energy_%_of_the_kick": 3.0}, {"kick_eV": 30.7, "outcome": "HfF₂O leaves", "after_fs": 256, "steps_calculated": 126, "highest_rise_of_the_group's_centre_Å": 7.21, "binding_that_remains_eV": 0.08, "spare_eV": 4.11, "drift_of_the_total_energy_%_of_the_kick": 3.0}], "the_slowest_flight_that_left": {"about": "In r²SCAN, after the kick of 23.58 eV. The rise, the kinetic energy and the pull are along the normal, for the centre of mass of the kicked atoms with any ligands that hung on them, less any that have broken away. Their moment is that within the PAW spheres, which hold only part of it.", "columns": ["fs", "rise_Å", "kinetic_energy_eV", "the_cell's_potential_energy_eV", "pull_back_eV_per_Å", "moment_μB"], "rows": [[10.59, 0.5, 21.5, 1.92, 7.08, 0.0], [22.64, 1.03, 17.43, 4.52, 7.61, 0.0], [35.68, 1.53, 13.84, 6.14, 6.44, 0.0], [49.9, 2.03, 11.01, 8.93, 5.25, 0.0], [65.71, 2.51, 8.27, 10.28, 6.15, 0.0], [86.16, 3.04, 5.77, 10.56, 2.09, 0.0], [106.62, 3.51, 5.38, 10.48, 0.92, 0.0], [131.24, 4.06, 4.42, 13.02, 3.56, 0.0], [158.8, 4.54, 2.07, 14.69, 2.27, 0.0], [194.31, 5.01, 1.25, 15.0, 2.88, 0.0], [240.78, 5.51, 1.39, 15.79, 0.64, 0.0], [285.58, 6.03, 1.51, 15.37, 2.11, 0.0], [335.36, 6.53, 1.44, 16.68, -3.73, 0.0], [375.69, 7.01, 1.07, 15.31, -0.29, 0.0], [424.24, 7.52, 0.98, 14.97, 1.49, 0.0]], "hardest_pull_eV_per_Å": 7.98, "at_a_rise_of_Å": 0.76, "as_HfF₂O_comes_clear": {"angle_from_the_normal_deg": 19, "kinetic_energy_of_its_rotation_and_vibration_eV": 1.21, "kinetic_energy_of_the_slab_eV": 6.4, "largest_move_of_an_atom_of_the_slab_Å": 2.29}}, "tests_of_the_method": {"The frozen removal energy in r²SCAN on a shifted 2×2 mesh": {"eV": 21.72, "difference_eV": 0.0, "difference_%": 0.0}}, "structure": {"about": "In Å, with atoms counted from 0.", "cell": [[11.87, 0.0, 0.0], [-4.945, 11.033, 0.0], [0.0, 0.0, 27.2]], "symbols": ["F", "F", "F", "F", "F", "F", "F", "F", "F", "F", "F", "F", "F", "F", "F", "F", "F", "F", "Hf", "Hf", "Hf", "O", "O", "O", "Hf", "Hf", "Hf", "Hf", "Hf", "Hf", "F", "F", "F", "Hf", "Hf", "Hf", "F", "F", "F", "O", "O", "O", "O", "O", "O", "O", "O", "O", "O", "O", "O", "O", "O", "O", "O", "O", "O", "Hf", "Hf", "Hf", "O", "O", "O", "Hf", "Hf", "Hf", "Hf", "Hf", "Hf", "O", "O", "O", "Hf", "Hf", "Hf", "O", "O", "O", "O", "O", "O", "O", "O", "O", "O", "O", "O", "F", "Hf", "Hf", "Hf", "F", "Hf", "Hf", "Hf", "Hf", "Hf", "Hf", "O", "Hf", "Hf", "Hf", "F", "O", "F", "O", "F", "F", "F", "F", "F", "O", "F", "F", "F", "F", "F", "F", "F", "O", "F", "F", "F", "F", "F", "O", "F", "F", "F", "O", "F", "F", "F", "F"], "positions": [[-1.868, 9.308, 2.0], [3.736, 5.632, 2.0], [9.338, 1.95, 2.002], [0.893, 5.012, 2.549], [6.496, 1.331, 2.55], [7.156, 8.689, 2.55], [2.478, 2.904, 2.79], [3.136, 10.257, 2.793], [8.741, 6.584, 2.793], [-0.059, 2.375, 2.91], [6.208, 6.051, 2.912], [0.603, 9.726, 2.913], [7.902, 3.656, 3.112], [2.297, 7.333, 3.113], [-3.308, 11.009, 3.113], [10.588, 0.273, 3.436], [4.982, 3.952, 3.436], [-0.624, 7.63, 3.437], [-1.566, 9.832, 3.786], [9.644, 2.478, 3.787], [4.039, 6.155, 3.787], [4.238, 0.622, 3.831], [-1.368, 4.301, 3.831], [4.898, 7.978, 3.832], [0.721, 3.875, 4.045], [6.986, 7.552, 4.046], [6.326, 0.195, 4.047], [3.796, 2.488, 4.232], [4.457, 9.844, 4.234], [-1.809, 6.166, 4.234], [2.743, 4.551, 4.499], [8.348, 0.873, 4.5], [-2.862, 8.229, 4.502], [1.144, 7.705, 4.713], [6.749, 4.027, 4.713], [0.484, 0.349, 4.714], [1.806, 2.053, 4.871], [8.072, 5.729, 4.874], [2.467, 9.407, 4.875], [5.873, 2.157, 4.941], [0.267, 5.835, 4.941], [6.533, 9.512, 4.942], [-0.677, 2.062, 5.205], [5.588, 5.74, 5.205], [-0.017, 9.419, 5.206], [8.494, 3.226, 5.455], [2.889, 6.904, 5.455], [-2.716, 10.583, 5.456], [4.456, 10.256, 6.174], [3.801, 2.869, 6.185], [-1.795, 6.594, 6.164], [6.61, 0.186, 6.501], [0.991, 3.847, 6.488], [7.246, 7.558, 6.545], [0.867, 7.622, 6.78], [0.211, 0.277, 6.782], [6.471, 3.927, 6.806], [5.513, 1.952, 7.036], [6.139, 9.337, 7.104], [-0.112, 5.626, 7.028], [4.232, 0.404, 7.255], [4.839, 7.774, 7.27], [-1.386, 4.077, 7.246], [0.365, 9.637, 7.275], [5.946, 5.98, 7.328], [-0.312, 2.277, 7.241], [-2.663, 10.868, 7.518], [2.907, 7.162, 7.509], [8.538, 3.512, 7.505], [-1.535, 9.035, 7.605], [9.626, 1.695, 7.564], [4.0, 5.333, 7.547], [8.371, 0.083, 7.779], [2.708, 3.799, 7.791], [-2.886, 7.506, 7.761], [2.383, 9.194, 8.106], [1.716, 1.838, 8.069], [8.039, 5.53, 7.998], [7.235, 1.935, 8.303], [-3.934, 9.35, 8.26], [1.573, 5.596, 8.242], [5.124, 10.241, 8.619], [2.685, -0.008, 9.619], [8.899, 3.673, 9.61], [3.212, 7.141, 9.582], [2.235, 3.741, 9.791], [-3.291, 7.416, 9.771], [0.763, 7.569, 9.708], [2.17, 9.002, 10.265], [7.823, 5.534, 10.115], [1.567, 1.702, 10.211], [6.341, 8.722, 10.414], [3.619, 3.655, 12.342], [5.153, 10.665, 10.636], [-5.319, 8.946, 14.055], [-3.504, 9.411, 10.517], [7.65, 2.081, 10.406], [1.837, 5.715, 10.471], [9.622, 1.578, 10.968], [-1.513, 3.496, 11.325], [4.897, 7.072, 10.922], [-0.785, 11.043, 11.372], [6.669, 6.066, 11.663], [0.218, 0.088, 10.29], [4.434, 2.765, 8.591], [5.986, 6.339, 9.329], [-0.312, 2.629, 9.317], [-1.212, 6.418, 8.549], [-1.47, 9.097, 11.036], [-3.996, 8.629, 12.309], [-0.127, 4.935, 10.578], [3.029, 11.06, 9.886], [-6.095, 10.334, 12.542], [-3.714, 3.231, 11.976], [1.719, 4.643, 12.23], [-2.479, 5.372, 11.413], [-1.379, 3.666, 13.169], [0.319, 2.47, 11.638], [6.507, 3.834, 10.047], [3.243, 1.915, 11.373], [1.011, 9.883, 11.663], [-6.589, 7.686, 12.826], [-9.927, 7.379, 11.738], [-4.586, 7.414, 14.861], [-6.801, 9.336, 15.146], [3.819, 5.444, 11.331], [-4.113, 10.288, 14.589], [5.805, 1.298, 10.883], [4.414, 0.23, 13.204], [3.993, 8.995, 11.029], [5.488, 3.453, 12.512], [-2.822, 10.823, 11.976], [0.419, 10.185, 9.336], [3.246, 3.524, 14.164]], "held_atoms": [0, 1, 2, 3, 4, 5, 6, 7, 8, 9, 10, 11, 12, 13, 14, 15, 16, 17, 18, 19, 20, 21, 22, 23, 24, 25, 26, 27, 28, 29, 30, 31, 32, 33, 34, 35, 36, 37, 38, 39, 40, 41, 42, 43, 44, 45, 46, 47], "kicked_atoms": [100, 121], "direction_of_the_kick": [0, 0, 1], "moves_of_over_0.2_Å_by_the_end_of_the_trial_at_23.58_eV": {"O 77": [0.18, 0.06, 0.09], "O 82": [0.0, 0.13, 0.17], "O 86": [-0.03, 0.17, 0.13], "F 87": [-0.04, -0.04, 0.4], "F 91": [0.01, 0.16, 0.27], "Hf 92": [-0.33, -1.06, 1.04], "Hf 94": [0.83, 1.62, -0.05], "Hf 97": [0.16, -0.04, 0.11], "Hf 99": [0.01, -0.07, 0.3], "Hf 100": [-1.38, -1.55, 7.57], "F 102": [-4.47, 0.75, 6.29], "O 105": [0.22, -0.2, 0.08], "F 109": [0.08, 0.56, 0.21], "F 110": [0.21, 0.02, 0.27], "F 112": [0.05, 0.19, 0.13], "F 113": [0.13, -0.37, 0.33], "F 114": [1.27, -0.02, -0.34], "F 115": [-0.2, -0.16, 0.3], "F 116": [0.08, -0.26, 0.35], "F 117": [0.1, 0.35, 0.11], "F 118": [0.13, 0.11, 0.67], "O 119": [-0.47, -0.32, 0.37], "F 121": [-2.52, -2.0, 7.36], "F 122": [0.1, -0.37, 0.29], "F 123": [1.3, 1.89, -0.1], "F 124": [1.08, 1.02, 0.45], "O 125": [-0.42, -1.49, 6.23], "F 126": [0.21, 2.07, -0.78], "F 127": [-0.17, 0.18, 0.11], "F 128": [0.23, 1.1, 0.33], "O 129": [-0.25, 0.33, 0.31], "F 130": [-0.89, 0.49, 0.89], "F 131": [1.05, -0.43, 0.95], "F 133": [-1.07, -0.29, 0.52]}}, "run_times": ["r²SCAN relaxation in VASP (134 atoms): 784 s on 32 vCPUs (AMD EPYC).", "single point in VASP (r²SCAN), 9 runs (130 to 134 atoms): 230 to 1,750 s each on 32 vCPUs (AMD EPYC, Intel Xeon).", "single points of a free atom or molecule in VASP, in several spin states (r²SCAN), 6 runs (2 to 4 atoms): 129 to 208 s each on 16 vCPUs (AMD EPYC, Intel Xeon).", "a leg of a r²SCAN trajectory in VASP, 24 runs (134 atoms): 1,126 to 5,373 s each on 32 vCPUs (AMD EPYC, Intel Xeon).", "single points in VASP (r²SCAN, r²SCAN+rVV10, PBEsol, RPBE), 2 runs (132 to 134 atoms): 391 to 1,333 s each on 32 vCPUs (AMD EPYC, Intel Xeon).", "single points of a free atom or molecule in VASP, in several spin states (r²SCAN, r²SCAN+rVV10, PBEsol, RPBE) (2 atoms): 183 s on 16 vCPUs (Intel Xeon).", "r²SCAN single point in VASP, with Bader's charges by critic2 (134 atoms): 216 s on 32 vCPUs (AMD EPYC).", "single points in VASP (r²SCAN, HSE06), 2 runs (132 to 134 atoms): 2,087 to 8,539 s each on 32 vCPUs (AMD EPYC).", "single points of a free atom or molecule in VASP, in several spin states (r²SCAN, HSE06) (2 atoms): 155 s on 16 vCPUs (Intel Xeon)."]}